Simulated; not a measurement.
{"formula": "K2Co(HPO3)2·2H2O", "space_group": "C2/m", "property": "electric field gradients and quadrupole couplings", "method": {"name": "r²SCAN+U (U = 2.3 eV on Co)", "program": "dft", "known_error": "In our tests on 74 crystals, none a known magnet or with a U, 83 quadrupole couplings lay typically 10% from the measured ones, but small ones can be far off, and in four salts with nearly degenerate d orbitals Fe's Mössbauer splittings were mostly 1.6 to 3 times too large."}, "notes": ["The gradients are for atoms at rest. Vzz is the tensor's principal value of largest size. A coupling is the size of eQVzz/h, for the isotope's tabulated quadrupole moment Q (Stone, IAEA, INDC(NDS)-0833, 2021). A site's number counts its element's sites in the structure's order.", "The gradients are those of the magnetic state, whose order, uneven filling of the orbitals or slight distortion can give a site a gradient or an asymmetry that the structure's symmetry forbids. Where it makes a site's atoms differ, the largest is given. An NQR line leaves out the hyperfine field of that order, which would split it.", "Our tests had no ²H. Where water or a CH₃, NH₃ or NH₄ group turns, a measured coupling is an average, and can be far smaller.", "The remaining notes are on the crystal's structure and ground state.", "In our tests on oxides, the gap in r²SCAN with a U missed measured ones by 0.5 eV on average, and was about as often too wide as too narrow.", "r²SCAN+U can choose the wrong magnetic order, or give one to a crystal that really has none."], "caution": "Some of these results are doubtful; see the notes after them.", "structure": {"cell": {"a": 12.585, "b": 5.318, "c": 7.32, "beta": 115.88}, "sites": [["K", "4i", 0.3373, 0, 0.2134], ["Co", "2a", 0, 0, 0], ["H", "4i", 0.2301, 0, 0.6134], ["H", "8j", 0.0316, 0.1485, 0.3513], ["P", "4i", 0.3505, 0, 0.757], ["O", "4i", 0.0151, 0, 0.7157], ["O", "4i", 0.4223, 0, 0.6343], ["O", "8j", 0.1349, 0.2636, 0.1159]], "relaxed_in": "r²SCAN+U (U = 2.3 eV on Co)", "starting_structure": "a measured one from the Crystallography Open Database"}, "values": {"sites": {"K": {"Vzz_1e21_V_per_m2": -2.5, "asymmetry": 0.95, "isotope": "39K", "quadrupole_coupling_size_MHz": 3.65, "highest_NQR_line_MHz": 2.08}, "Co": {"Vzz_1e21_V_per_m2": 9.07, "asymmetry": 0.86, "Vzz_axis": "at 51° to its shortest bond (to O)", "isotope": "59Co", "quadrupole_coupling_size_MHz": 92.1, "highest_NQR_line_MHz": 18.2}, "H1": {"Vzz_1e21_V_per_m2": 1.65, "asymmetry": 0.01, "isotope": "2H", "quadrupole_coupling_size_MHz": 0.114, "highest_NQR_line_MHz": 0.086}, "H2": {"Vzz_1e21_V_per_m2": 3.54, "asymmetry": 0.1, "isotope": "2H", "quadrupole_coupling_size_MHz": 0.244, "highest_NQR_line_MHz": 0.189}, "P": {"Vzz_1e21_V_per_m2": 0.68, "asymmetry": 0.87}, "O1": {"Vzz_1e21_V_per_m2": -12.7, "asymmetry": 0.92, "isotope": "17O", "quadrupole_coupling_size_MHz": 7.87, "highest_NQR_line_MHz": 2.11}, "O2": {"Vzz_1e21_V_per_m2": 6.99, "asymmetry": 0.27, "isotope": "17O", "quadrupole_coupling_size_MHz": 4.33, "highest_NQR_line_MHz": 1.28}, "O3": {"Vzz_1e21_V_per_m2": 7.85, "asymmetry": 0.33, "isotope": "17O", "quadrupole_coupling_size_MHz": 4.86, "highest_NQR_line_MHz": 1.43}}}, "ground_state": {"method": "r²SCAN+U", "program": "dft", "energy_above_hull_meV_per_atom": 45, "magnetic_order": "antiferromagnetic"}, "notes_on_the_results": {"notes": ["By Löwdin's projections, Co's d orbitals hold 7.21 electrons, and dxy + dx²−y² − (dxz + dyz)/2 − dz² is +0.39, with z along the axis of Vzz. These counts move charge from anions to cations, so they compare only between sites with like neighbours, and to about 0.03 electron. A positive imbalance makes Vzz more positive, but uneven p orbitals, which aren't counted, often outweigh it.", "Where the asymmetry is near 1, Vzz's sign and axis say little.", "The remaining notes are on the crystal's structure and ground state.", "The lowest calculated mixture of competing phases rests on the fitted energy of Co, with which that metal's compounds are usually off by 0.1 eV for each of its atoms, and seldom by over 0.3. Alloys and other metal-rich compounds of Co are left out in r²SCAN+U, and one of them might lower the mixture.", "The electrons with a U may settle in several states, and this is the lowest that a search found in this cell."]}, "run_times": {"this_property": ["r²SCAN+U single point with electric field gradients (38 atoms, 96 k-points, spin-polarised): 43 s on 16 vCPUs (AMD EPYC).", "r²SCAN+U single point (38 atoms, 96 k-points, spin-polarised): 66 s on 16 vCPUs (AMD EPYC).", "Together these used 29 vCPU-minutes."]}}